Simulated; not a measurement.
{"formula": "GaSiF5", "space_group": "Immm", "property": "refractive index and optical absorption", "method": {"name": "r²SCAN by independent particles, moved to HSE06's gap, without excitons, local fields, phonons or spin–orbit coupling", "program": "dft", "known_error": "In our tests on 54 crystals with direct gaps over 1.2 eV, it missed the refractive index measured below the gap by 3% on average, while Abbe numbers were about a quarter too high, and absorption near the edge was often only half the measured."}, "notes": ["The onsets rest on HSE06's gap, which is too narrow in such halides, and leave out excitons, which lower a real edge and so take back part of that error. In our tests on five, that gap lay from 1.5 eV under the measured edge of absorption to 0.3 above it.", "Coordinates of k are in the reciprocal axes of the conventional cell.", "The remaining notes are on the crystal's structure and ground state.", "The gap of a halide in r²SCAN is typically 25 to 35% too narrow, by our tests."], "structure": {"cell": {"a": 3.575, "b": 7.304, "c": 8.301}, "sites": [["Ga", "2a", 0, 0, 0], ["Si", "2c", 0.5, 0.5, 0], ["F", "2d", 0.5, 0, 0.5], ["F", "4h", 0, 0.2283, 0.5], ["F", "4i", 0, 0, 0.3013]], "relaxed_in": "r²SCAN", "starting_structure": "a calculated one from the Alexandria database"}, "values": {"refractive_index_at_long_wavelengths": 1.53, "electronic_permittivity": 2.33, "refractive_index_at_589_nm": 1.55, "refractive_index_at_589_nm_by_polarisation": {"along a": 1.63, "along b": 1.52, "along c": 1.51}, "birefringence_at_long_wavelengths": 0.091, "birefringence_at_589_nm": 0.117, "abbe_number": 26, "onset_of_direct_absorption_at_1_per_μm_eV": 4.94, "onset_above_band_gap_eV": 0.03, "onset_of_direct_absorption_at_10_per_μm_eV": 4.94, "direct_absorption_at_589_nm_per_μm": 0, "efficiency_of_an_ideal_solar_cell_0.5_μm_thick_by_direct_absorption_percent": 0.0}, "ground_state": {"method": "r²SCAN", "program": "dft", "energy_above_hull_meV_per_atom": 131, "magnetic_order": "none"}, "notes_on_the_results": {"notes": ["Every transition is moved up by 0.70 eV, which makes the least direct gap 4.94 eV, as in HSE06. The band gap in HSE06 is 4.91 eV, and without phonons nothing is absorbed between the two.", "The transition across r²SCAN's least direct gap, at the zone-boundary point k = (0.5, 0.5, 0), is allowed: its Kane energy 2|p|²/m is 3.03 eV, as a mean over polarisations (9.0 along a, 0.14 along b and 0.00 along c).", "The polarisations' onsets lie close together: their spread, from where one reaches 1 per μm to where all do, is 0.01 eV.", "Up to 12 eV, the mean ε₂, smoothed by 0.1 eV, has peaks of 2.9 at 5.0 eV, 4.1 at 7.5 eV, 4.0 at 8.0 eV and 0.99 at 10.2 eV."]}, "run_times": {"this_property": ["HSE06 single point with band energies (7 atoms, 81 k-points, bands at 3 k-points): 10 s on 16 vCPUs (AMD EPYC).", "r²SCAN single point with independent-particle optics (7 atoms, 144 k-points, 50 bands, k·p interpolation between the k-points): 22 s on 4 vCPUs (AMD EPYC).", "r²SCAN single point with independent-particle optics (7 atoms, 144 k-points, 1 k-point for the optics, 14 empty bands): 7 s on 4 vCPUs (AMD EPYC).", "Together these used 4.6 vCPU-minutes."]}}